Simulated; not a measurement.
{"property": "core-level binding energies and their shifts (XPS)", "surface": "Si(100)-(2×1), with one H on each dimer atom", "species": "N2O (nitrous oxide), after a reaction on the surface. It is split into N2 (with no bond to the surface) and O (bonded to the surface's Si). Within the adsorbate 1 N–O bond opened. Within the slab 1 Si–Si bond opened.", "structure_from": "r²SCAN+rVV10 in our DFT code relaxed it, after a search with a learned potential. That search was for the whole adsorbate and met this product on the way, so other products may lie lower, and the barrier to it wasn't calculated. In that functional it lies at -4.52 eV from the clean slab and the free adsorbate.", "series": ["Core levels of the products of the adsorption of oxidants on Si(100)-(2×1), with one H on each dimer atom, changing the oxidant", "Core levels of the products of the adsorption of N2O on H-ended (100) faces, changing the semiconductor", "Core levels of the products of the adsorption of N2O on H-ended Si, changing the face", "Core levels of the products of the adsorption of N2O on the metals, nitrides and oxides that meet in selective deposition, changing the surface", "Core levels of the products of the adsorption of N2O on Si(100), changing how the surface is ended"], "slab": "The slab was cut from the bulk crystal, with 7 atomic layers and an H-capped back. The lowest 2 layers and their H are held. Here its cell has 56 Si, 24 H, 2 N and O in all, on 1.18 nm², which makes 0.85 of the added species per nm². This is the flat monohydride, whereas a wafer that was last cleaned in HF is rougher and richer in H.", "definition": "A binding energy is the energy that takes one electron out of that atom's core shell, with the other electrons relaxed and the nuclei held, as in the main line of an X-ray photoelectron spectrum (XPS). It counts from the clean face's vacuum level, with the substrate's own lines held where they are on the clean face, as spectra are aligned in practice. A measured spectrum counts from the sample's Fermi level, and so lies several eV lower, so it's the distances between the lines here, the substrate's included, that compare with one. A shift is this line less the other, so that a positive one is a higher binding energy. Its initial-state part is the change in the depth of the shell's Kohn–Sham level without a hole, and its final-state part is the rest, which is negative where the hole is better screened. Satellites, multiplets and vibrations are left out.", "method": "Plane-wave PAW DFT in VASP 6.6.1, in r²SCAN, HSE06 and PBEsol, all on that one structure, with a cutoff of 450 eV, real-space projectors, Gaussian smearing of 0.05 eV, a shifted 2×2 mesh, and the Coulomb kernel cut off across the vacuum. The PAW files are Si_GW, H, N_GW and O. Each energy is the difference of two self-consistent total energies, with and without the hole (ΔSCF). The hole is spherical and has no spin, and the rest of the core is frozen. The runs have no spin. The electron leaves the slab. Our own classical correction turns the thin slab, with a hole in every cell, into a thick solid with one hole. It treats the hole as a charge in a layered dielectric (after Komsa and Pasquarello, Phys. Rev. Lett. 110, 095505, 2013), whose permittivity is the slab's own answer to a field in r²SCAN. With a hole the bands' fillings are held, with few or no empty bands, so VASP's warnings of too few bands and of their order are expected. The energy is minimised until a step gains under 3 meV, or for at most 16 steps (twice, if those still gain over 30), in PBEsol from the ground state's orbitals, and then in each other functional from the last one's. That aims at the state which grows out of the ground state, though where the hole pulls an empty level down, electrons can drift into it. HSE06 took one point of that mesh, plus r²SCAN's change from there to the whole mesh. Charges are Bader's, from critic2, and count the hole's own. They're only a rough guide to a shift, since a hole makes its atom's basin swell, and the border between two atoms of one element moves easily. So a species' gain of Bader electrons overstates what the hole draws from the slab, most of all where its atom is bonded to the surface. A bond here is a distance within about 0.4 Å of the sum of two covalent radii.", "scale": "The calculation gives only differences, so each functional is made to match one measured line of each element, which no shift depends on: O 1s at 539.9 eV in H2O gas (as given by Ozaki et al., 2016); N 1s at 405.52 eV in NH3 gas (as given by Jana and Herbert, 2023); Si 2p3/2 at 107.1 eV in SiH4 gas (our estimate from the 107.3 eV that Ozaki et al., 2016 give for Si 2p, which we take for the doublet's centre).", "known_errors": "Our lab check was on bare and ended faces of Si, Ge, diamond and SiC, small organic molecules on Si and Ge, and bare III–V faces. r²SCAN missed 31 measured shifts between two lines of one element in one sample by 0.12 eV on average, or 25% of their mean size (HSE06 by 0.12 eV and PBEsol by 0.14 eV), and by 0.6 at most, and had the right sign in 24 of the 25 of 0.2 eV or more. It missed 6 distances between lines of unlike elements by 0.17 eV on average, or 0.06% (HSE06 by 0.16 eV and PBEsol by 0.24 eV), and by 0.3 at most. In a change of those from one species or surface to another it missed by 0.23 eV, or 25% of the changes' mean size. That met our own marks. On the molecules by which we chose the PAW files, r²SCAN's shifts differed on average from those of all-electron PySCF, whose whole core relaxes, by 0.03 eV for O (2%; 8 molecules; 0.05 eV in the final-state part alone), 0.04 eV for N (1%; 8 molecules; 0.02 eV in the final-state part alone) and 0.18 eV for Si (7%; 6 molecules; 0.11 eV in the final-state part alone). In tests on a few insulators and semiconductors, a line moved by 0.03 eV on average and 0.16 at most with the holes twice as far apart, at the same coverage (21 holes, in PBEsol); by 0.03 eV on average and 0.10 at most with a thicker slab (9 holes, in PBEsol); by 0.01 eV on average and 0.08 at most with a finer k-mesh (15 holes, in PBEsol); by 0.03 eV on average and 0.13 at most with a cutoff of 600 eV and exact projectors (9 holes, in r²SCAN). No shift of a surface species from a free molecule was checked against measurements, and such a one also has the error of the face's vacuum level. The lines are for this coverage, and include the field of the species in the other cells. In three PBEsol tests outside metals, a quarter of the coverage moved a line by 0.14 to 0.37 eV, or 14 to 27% of the species' change to the vacuum level. A line also depends on its structure: bonds 0.02 Å shorter moved one molecule's Hf 4f by 0.22 eV.", "substrate": {"about": "Its own lines are of a hole on one atom near the clean slab's middle, which is only 4 Å under its outermost atoms, moved by their initial-state shifts to the mean of that element's atoms there.", "binding_energy_eV": {"Si 2p3/2": {"r²SCAN": 103.85, "HSE06": 103.91, "PBEsol": 103.99}}, "standard_deviation_of_those_atoms'_levels_in_r²SCAN_eV": {"Si": 0.17}, "electronic_permittivity_in_the_slab's_middle_in_r²SCAN": 11.4, "change_of_the_vacuum_level_from_the_clean_face's_in_r²SCAN_eV": 0.07}, "lines": [{"line": "O 1s", "atom": "O1", "which_is": "O, bonded to 2 Si of the surface", "atoms_like_it_with_itself": 1, "bond_lengths_ang": {"surface Si": [1.66, 1.66]}, "height_over_the_clean_face's_outermost_heavy_atom_ang": 0.7, "binding_energy_eV": {"r²SCAN": 535.99, "HSE06": 535.9, "PBEsol": 536.03}, "shifts": [{"from": "free N2O's O bonded to N", "eV": {"r²SCAN": -5.81, "HSE06": -5.78, "PBEsol": -5.79}, "initial-state_part_in_r²SCAN_eV": -2.46, "final-state_part_in_r²SCAN_eV": -3.35}], "in_r²SCAN": {"bader_charge_without_and_with_the_hole_e": [-1.63, -0.95], "species'_gain_of_bader_electrons_with_the_hole": 0.31, "correction_for_the_hole's_images_already_included_eV": 2.41}}, {"line": "N 1s", "atom": "N2", "which_is": "N in N2 (which has no bond to the surface), bonded to N", "atoms_like_it_with_itself": 2, "bond_lengths_ang": {"N": [1.09]}, "height_over_the_clean_face's_outermost_heavy_atom_ang": 3.5, "doubt": "Its energy was slow to settle, probably as electrons drifted into a level that the hole pulls down. So every functional's value may include some or all of that transfer, and a measured line may be split, or lie higher. The hole draws much of an electron from the slab, although its species has no bond to the surface. That state may be weak in a spectrum, whose main line would then lie higher.", "binding_energy_eV": {"r²SCAN": 405.94, "HSE06": 406.47, "PBEsol": 405.86}, "shifts": [{"from": "free N2O's N bonded to N", "eV": {"r²SCAN": -2.58, "HSE06": -2.26, "PBEsol": -2.6}, "initial-state_part_in_r²SCAN_eV": 0.11, "final-state_part_in_r²SCAN_eV": -2.69}], "in_r²SCAN": {"bader_charge_without_and_with_the_hole_e": [null, -0.59], "species'_gain_of_bader_electrons_with_the_hole": 0.62, "correction_for_the_hole's_images_already_included_eV": 2.61}}, {"line": "Si 2p3/2", "atom": "Si3", "which_is": "surface Si bonded to H and 2 Si, and to O of the species", "atoms_like_it_with_itself": 2, "bond_lengths_ang": {"H": [1.49], "Si": [2.35, 2.35], "species O": [1.66]}, "height_over_the_clean_face's_outermost_heavy_atom_ang": 0.1, "binding_energy_eV": {"r²SCAN": 105.04, "HSE06": 105.07, "PBEsol": 105.04}, "shifts": [{"from": "the substrate's own line", "eV": {"r²SCAN": 1.19, "HSE06": 1.16, "PBEsol": 1.04}, "initial-state_part_in_r²SCAN_eV": 0.53, "final-state_part_in_r²SCAN_eV": 0.66}], "in_r²SCAN": {"bader_charge_without_and_with_the_hole_e": [1.52, 0.51], "correction_for_the_hole's_images_already_included_eV": 2.35}}], "agreement_of_the_functionals": {"shifts_whose_sign_they_agree_on": 3, "shifts_whose_sign_they_disagree_on": 0, "their_mean_span": "0.17 eV, or 5% of the shifts' mean size"}, "clean_face's_top_atoms'_binding_energies_in_r²SCAN_eV": ["Si bonded to H and 3 Si, 0.0 Å deep: 104.12", "Si bonded to 4 Si, 1.2 Å deep: 103.87"], "structure": {"about": "In Å, with z along the outward normal. The atoms with lines are numbered, and the rest of the species and the slab's nearest atoms follow.", "cell_ang": [[10.872, 0.0, 0.0], [0.0, 10.872, 0.0], [0.0, 0.0, 23.0]], "atoms": ["O1 0.00 0.00 0.00", "N2 -0.68 -1.76 2.85", "Si3 1.09 -1.10 -0.58", "N -1.47 -1.06 2.58", "H 1.73 -1.74 0.60", "Si -1.10 1.09 -0.58", "Si -0.07 -2.68 -1.89", "Si 2.67 0.05 -1.90", "H -1.74 1.73 0.60", "H -3.98 -1.51 0.72", "H -1.51 -3.97 0.71", "Si 0.05 2.67 -1.90", "Si -2.68 -0.06 -1.89"]}, "run_times": ["the ground state of a slab in VASP, in PBEsol and then r²SCAN, with its answer to a field (83 atoms): 796 s on 16 vCPUs (Intel Xeon).", "the ground state of a slab in VASP, in PBEsol and then r²SCAN and then HSE06 (83 atoms): 454 s on 16 vCPUs (Intel Xeon).", "a core hole of a slab in VASP, in PBEsol and then r²SCAN, 3 runs (83 atoms): 166 to 294 s each on 16 vCPUs (AMD EPYC, Intel Xeon).", "a core hole of a slab in VASP, in PBEsol and then r²SCAN and then HSE06, 3 runs (83 atoms): 236 to 425 s each on 16 vCPUs (AMD EPYC, Intel Xeon)."]}